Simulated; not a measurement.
{"formula": "K2Ca(CO3)2", "space_group": "R-3m", "property": "relaxed structure and ground state", "method": {"name": "AM05", "program": "VASP 6.6.1", "in_general": "The crystal is relaxed with density functional theory in VASP, a plane-wave PAW code, using AM05, a GGA functional, with spin. DFT starts from a learned potential's guess (PET-MAD or PET-OMat) where that lies near the starting structure, and from the starting structure too where the guess goes far. A few collinear magnetic orders are tried wherever a moment survives, and the relaxation keeps the starting symmetry unless such an order lowers it. All this is at 0 K, for perfectly ordered crystals, without zero-point energy, spin–orbit coupling, a Hubbard U or long-range dispersion forces. VASP gives the energies, forces and stresses, and our own optimiser moves the atoms and the cell, with the stress corrected for the finite cutoff."}, "structure": {"cell": {"a": 5.394, "c": 18.343}, "sites": [["K", "6c", 0, 0, 0.21], ["Ca", "3a", 0, 0, 0], ["C", "6c", 0, 0, 0.4112], ["O", "18h", 0.1384, 0.8616, 0.5883]], "relaxed_in": "AM05", "starting_structure": "a measured one from the Crystallography Open Database", "before_relaxation": {"space_group": "R-3m", "cell": {"a": 5.382, "c": 18.156}, "sites": [["K", "6c", 0, 0, 0.2093], ["Ca", "3a", 0, 0, 0], ["C", "6c", 0, 0, 0.4117], ["O", "18h", 0.1378, 0.8622, 0.5875]]}}, "values": {"volume_Å3_per_atom": 14.01, "density_g_per_cm3": 2.57, "band_gap_eV": 4.5, "least_direct_gap_eV": 4.5, "magnetic_order": "none"}, "measured": ["Measured at an unlisted temperature: a = 5.382 Å and c = 18.156 Å (Effenberger and Langhof, Acta Crystallographica C, 1984; COD 9016684). The relaxed volume is 1.5% larger. In the measured cell, the relaxed fractional coordinates put every atom within 0.02 Å of its measured place."], "notes_on_the_results": {"notes": ["Relaxed K₂Ca(CO₃)₂: space group R-3m, 11 atoms in the primitive cell, 14.01 Å³ per atom, 2.57 g/cm³", "Neighbours: K has 9 O (6 at 2.83 and 3 at 3.02 Å). Ca has 6 O at 2.32 Å [CaO₆ octahedron, angles 86 to 94°]. C has 3 O at 1.29 Å. O has 1 C at 1.29 Å, 1 Ca at 2.32 Å and 3 K (2 at 2.83 and 1 at 3.02 Å). The shortest K–C distance is 3.22 Å, K–K 3.50 Å and K–Ca 3.85 Å.", "Elemental C couldn't be calculated in AM05, so there is no formation energy.", "Elemental O couldn't be calculated in AM05, so there is no formation energy.", "Magnetism: no moments survive from a start with parallel spins.", "Band gap (AM05): 4.50 eV, direct, at Γ."]}, "run_times": {"this_calculation": ["VASP, AM05 single point, 2 runs (11 atoms): 30 s (36 k-points, spin-polarised, light settings) and 45 s (196 k-points) on 16 vCPUs (AMD EPYC).", "The learned potential PET-OMat, finite-difference Hessian to precondition DFT's relaxation (11 atoms): 12 s on 4 vCPUs (Intel Xeon).", "VASP, AM05 relaxation (11 atoms, 36 k-points, 3 steps): 42 s on 16 vCPUs (AMD EPYC).", "VASP, AM05 single point with band energies (11 atoms, 108 k-points, bands at 73 k-points): 65 s on 16 vCPUs (AMD EPYC).", "Together these used 49 vCPU-minutes."]}}